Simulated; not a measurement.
{"material": "Hf0.5Zr0.5O2, as a (011) film at -1% biaxial strain", "series": ["Hf0.5Zr0.5O2, in a cell of 32 formula units, as a film at -1% strain: the film's plane changes", "Hf0.5Zr0.5O2, in a cell of 32 formula units, as a (011) film: the strain changes", "Fluorite oxides, in a cell of 32 formula units, as a (011) film at -1% strain: the host changes"], "method": "Plane-wave PAW DFT in our DFT code, with static nuclei, in a neutral periodic cell of 32 formula units, Hf16Zr16O64. Structures were searched with the learned potential PET-MAD, which also proposed the steps, and relaxed on r²SCAN+rVV10's forces at the k-point (¼, ¼, ¼). Values in r²SCAN, PBEsol and LDA are each relaxed again in that functional, on its own lattice, and HSE06's are single points on the r²SCAN+rVV10 structures. Energies, gaps and charges are taken on four k-points that include Γ, after a search for lower electronic states, which also tries spin in the main method, and in the others if the gap is narrow. A gap is between the last filled and the first empty level there, a defect's included. The smooth cutoff is centred at 570 eV, or 510 eV in HSE06. The film is a bulk cell with no surfaces, whose plane is held at this strain from the same composition's stress-free polar phase (positive is tensile). It can stretch and shear out of that plane. The polar phase's long axis is a, its polar and spacer layers alternate along b, and its polar axis is c. Space groups are those of the pure oxides. Each phase was tested for a plateau by relaxing its atoms further, towards 0.001 eV/Å, and then its cell if they moved, and any fall of over 0.5 meV per formula unit was kept. The cations are in one fixed quasi-random arrangement. Coordinations are Hoppe's effective ones, with their weighted bond lengths. Each rival phase is clamped to the same plane, in the lowest of the orientations that fit it best. The polar phase has the film's named orientation, and is listed again in its own lowest one, which is the fair match for its rivals. Lattices are in the first one's axes. The other methods keep the main one's orientations, which needn't be their lowest, as the functionals differ in how far they favour a denser one. A phase that wasn't found may last in an orientation that fits less well. Two cells' levels are lined up by the mean electrostatic potential at their O atoms. There is no vibrational, surface or interface energy.", "known_errors": ["The checks against measurements give mean differences, for r²SCAN+rVV10 unless another method is named. Our marks were set beforehand. A value's is in brackets, and changes between compositions or stresses have to be within 50% of their size, with 80% going the right way.", "The polar phase's lattice constants, against measured ones of HfO2 with Ce, Y or Zr and of ZrO2: 0.6% off on 16 values (mark 1%). This met our marks.", "The HSE06 gap, against a film of Hf0.5Zr0.5O2: 6% too high on 1 value (mark 10%). This met our marks.", "The tetragonal phase's energy over the monoclinic's at 0 K, against the heats of that change in hot HfO2 and ZrO2: 28% too high on 2 values (mark 30%); the change is 98% off. This missed our marks.", "Whether the dopants with which one lab found a high remanent polarisation (Y, La, Sr, Ba, Nd, Sm and Er) favour polar over monoclinic HfO2, at 6.25%, more than those with a low one (Al, Ga, In, Mg, Co and Ni): 42 of 42 pairs go the right way. This met our marks. The order within either group wasn't tested.", "Which way HfO2's phases move with more Y, Sr, Ba, Mg or Ce, against experiment: 5 of 6 go the right way. This met our marks. The wrong one is Mg's.", "Other dopants weren't checked, nor the effects of vacancies or strain.", "VASP's r²SCAN+rVV10 differs by 6% on 23 energies (of 36 meV per formula unit on average).", "In undoped crystals, on 33 energies (of 47 meV per formula unit on average), the differences from the RPA are 6% for r²SCAN+rVV10, 33% for r²SCAN, 13% for PBEsol, 35% for LDA and 50% for HSE06.", "A doped cell's stress-free phases are searched twice, the second time harder. So a lower form may remain.", "Another quasi-random arrangement of the dopants changed 84 energies between phases by 24% on average, and 28 meV per formula unit at most."], "energy_over_the_polar_phase_meV_per_formula_unit": {"monoclinic (P2₁/c)": {"r²SCAN+rVV10": 16.7, "r²SCAN": -0.8, "PBEsol": 3.3, "LDA": 21.2, "HSE06": -18.9, "methods_agree_on_the_sign": "no"}, "antipolar orthorhombic (Pbca)": {"r²SCAN+rVV10": -19.2, "r²SCAN": -15.8, "PBEsol": -16.0, "LDA": -17.3, "HSE06": -13.9, "methods_agree_on_the_sign": "yes"}, "tetragonal (P4₂/nmc)": {"r²SCAN+rVV10": 50.2, "r²SCAN": 52.8, "PBEsol": 47.2, "LDA": 37.1, "HSE06": 49.1, "methods_agree_on_the_sign": "yes"}, "best-oriented polar": {"r²SCAN+rVV10": 0.0, "r²SCAN": 0.0, "PBEsol": 0.0, "LDA": 0.0, "HSE06": 0.0, "methods_agree_on_the_sign": "too close to tell"}}, "lowest_of_these": {"r²SCAN+rVV10": "antipolar", "r²SCAN": "antipolar", "PBEsol": "antipolar", "LDA": "antipolar", "HSE06": "monoclinic"}, "changes": {"from": "Hf0.5Zr0.5O2, as a (011) film at 0% biaxial strain", "the monoclinic (P2₁/c) phase's energy over that of the polar phase in the film's named orientation, in meV per formula unit": {"r²SCAN+rVV10": -48.6, "r²SCAN": -49.0, "PBEsol": -47.7, "LDA": -49.4, "HSE06": -50.4, "methods_agree_on_the_sign": "yes"}, "the antipolar orthorhombic (Pbca) phase's energy over that of the polar phase in the film's named orientation, in meV per formula unit": {"r²SCAN+rVV10": -2.9, "r²SCAN": -3.5, "PBEsol": -2.4, "LDA": -1.7, "HSE06": -3.7, "methods_agree_on_the_sign": "too close to tell"}, "the tetragonal (P4₂/nmc) phase's energy over that of the polar phase in the film's named orientation, in meV per formula unit": {"r²SCAN+rVV10": -8.1, "r²SCAN": -6.5, "PBEsol": -8.7, "LDA": -12.2, "HSE06": -8.8, "methods_agree_on_the_sign": "yes"}, "the best-oriented polar phase's energy over that of the polar phase in the film's named orientation, in meV per formula unit": {"r²SCAN+rVV10": 0.0, "r²SCAN": 0.0, "PBEsol": 0.0, "LDA": 0.0, "HSE06": 0.0, "methods_agree_on_the_sign": "too close to tell"}, "the polar phase's gap, in eV": {"r²SCAN+rVV10": 0.01, "r²SCAN": 0.0, "PBEsol": 0.0, "LDA": 0.01, "HSE06": 0.0, "methods_agree_on_the_sign": "too close to tell"}, "the polar phase's last filled and first empty levels, in eV": {"HSE06": [0.02, 0.02]}}, "phases": {"polar orthorhombic (Pca2₁)": {"search": "PET-MAD relaxed 1 start, of which 1 kept this phase, and r²SCAN+rVV10 refined 1.", "r²SCAN+rVV10": {"a_b_c_A": [5.198, 5.042, 5.058], "angles_deg": [88.9, 90.0, 90.0], "volume_per_cation_site_A3": 33.13, "by_element": {"Hf": {"coordination": 6.8, "bond_A": 2.127, "bader_charge_e": 2.73}, "Zr": {"coordination": 6.8, "bond_A": 2.14, "bader_charge_e": 2.69}, "O": {"coordination": 3.4, "bond_A": 2.132, "bader_charge_e": -1.35}}, "mean_anion_shifts_from_fluorite_A": {"tetragonal_along_a": 0.347, "polar_along_c": 0.292, "antipolar_along_c": 0.285}, "mean_stress_in_the_plane_GPa": -3.8}, "r²SCAN": {"a_b_c_A": [5.214, 5.052, 5.072], "angles_deg": [88.9, 90.0, 90.0]}, "PBEsol": {"a_b_c_A": [5.19, 5.037, 5.051], "angles_deg": [88.9, 90.0, 90.0]}, "LDA": {"a_b_c_A": [5.146, 5.0, 5.01], "angles_deg": [88.9, 90.0, 90.0]}, "gap_eV": {"r²SCAN+rVV10": 4.59, "r²SCAN": 4.58, "PBEsol": 4.03, "LDA": 4.06, "HSE06": 5.72}}, "monoclinic (P2₁/c)": {"search": "PET-MAD relaxed 2 starts, of which 2 kept this phase, and r²SCAN+rVV10 refined 2.", "r²SCAN+rVV10": {"a_b_c_A": [5.198, 5.116, 5.391], "angles_deg": [84.6, 90.0, 89.9], "volume_per_cation_site_A3": 35.68, "by_element": {"Hf": {"coordination": 6.4, "bond_A": 2.131, "bader_charge_e": 2.73}, "Zr": {"coordination": 6.4, "bond_A": 2.144, "bader_charge_e": 2.69}, "O": {"coordination": 3.3, "bond_A": 2.141, "bader_charge_e": -1.35}}, "mean_stress_in_the_plane_GPa": 7.5}, "r²SCAN": {"a_b_c_A": [5.214, 5.126, 5.408], "angles_deg": [84.6, 89.9, 89.9]}, "PBEsol": {"a_b_c_A": [5.19, 5.111, 5.385], "angles_deg": [84.5, 90.0, 90.0]}, "LDA": {"a_b_c_A": [5.146, 5.075, 5.336], "angles_deg": [84.6, 90.0, 90.0]}, "gap_eV": {"r²SCAN+rVV10": 4.54, "r²SCAN": 4.55, "PBEsol": 3.97, "LDA": 3.96, "HSE06": 5.64}, "last_filled_and_first_empty_levels'_shifts_from_the_polar_phase_eV": {"HSE06": [-0.09, -0.18]}}, "antipolar orthorhombic (Pbca)": {"search": "PET-MAD relaxed 2 starts, of which 2 kept this phase, and r²SCAN+rVV10 refined 2.", "r²SCAN+rVV10": {"a_b_c_A": [5.198, 5.014, 5.061], "angles_deg": [89.2, 90.0, 90.0], "volume_per_cation_site_A3": 32.98, "by_element": {"Hf": {"coordination": 6.9, "bond_A": 2.13, "bader_charge_e": 2.73}, "Zr": {"coordination": 6.8, "bond_A": 2.142, "bader_charge_e": 2.69}, "O": {"coordination": 3.5, "bond_A": 2.134, "bader_charge_e": -1.35}}, "mean_stress_in_the_plane_GPa": -3.3}, "r²SCAN": {"a_b_c_A": [5.214, 5.026, 5.075], "angles_deg": [89.2, 90.0, 90.0]}, "PBEsol": {"a_b_c_A": [5.19, 5.01, 5.055], "angles_deg": [89.1, 90.0, 90.0]}, "LDA": {"a_b_c_A": [5.146, 4.973, 5.013], "angles_deg": [89.1, 90.0, 90.0]}, "gap_eV": {"r²SCAN+rVV10": 4.55, "r²SCAN": 4.54, "PBEsol": 3.99, "LDA": 4.0, "HSE06": 5.7}, "last_filled_and_first_empty_levels'_shifts_from_the_polar_phase_eV": {"HSE06": [-0.14, -0.17]}}, "tetragonal (P4₂/nmc)": {"search": "PET-MAD relaxed 3 starts, of which 3 kept this phase, and r²SCAN+rVV10 refined 1.", "r²SCAN+rVV10": {"a_b_c_A": [5.198, 5.052, 5.052], "angles_deg": [88.9, 90.0, 90.0], "volume_per_cation_site_A3": 33.16, "by_element": {"Hf": {"coordination": 6.6, "bond_A": 2.137, "bader_charge_e": 2.74}, "Zr": {"coordination": 6.7, "bond_A": 2.151, "bader_charge_e": 2.7}, "O": {"coordination": 3.3, "bond_A": 2.144, "bader_charge_e": -1.36}}, "mean_stress_in_the_plane_GPa": -1.5}, "r²SCAN": {"a_b_c_A": [5.214, 5.064, 5.064], "angles_deg": [88.9, 90.0, 90.0]}, "PBEsol": {"a_b_c_A": [5.19, 5.044, 5.044], "angles_deg": [88.9, 90.0, 90.0]}, "LDA": {"a_b_c_A": [5.146, 5.003, 5.002], "angles_deg": [88.9, 90.0, 90.0]}, "gap_eV": {"r²SCAN+rVV10": 4.8, "r²SCAN": 4.81, "PBEsol": 4.22, "LDA": 4.2, "HSE06": 5.92}, "last_filled_and_first_empty_levels'_shifts_from_the_polar_phase_eV": {"HSE06": [-0.16, 0.04]}}, "non-polar orthorhombic (Pbcn)": {"search": "PET-MAD relaxed 2 starts, of which 0 kept this phase, and r²SCAN+rVV10 refined 1.", "not_found": "In r²SCAN+rVV10 it relaxed to a structure nearer to the monoclinic phase. It ended 0.08 Å rms from the pure monoclinic phase, with 0 atoms over 0.7 Å from its sites, and 16% of the way to the Pbcn phase. That end lies at +16.6 meV per formula unit from the polar phase."}, "best-oriented polar": {"search": "PET-MAD relaxed 2 starts, of which 2 kept this phase, and r²SCAN+rVV10 refined 2.", "r²SCAN+rVV10": {"a_b_c_A": [5.198, 5.042, 5.058], "angles_deg": [88.9, 90.0, 90.0], "volume_per_cation_site_A3": 33.13, "by_element": {"Hf": {"coordination": 6.8, "bond_A": 2.127, "bader_charge_e": 2.73}, "Zr": {"coordination": 6.8, "bond_A": 2.14, "bader_charge_e": 2.69}, "O": {"coordination": 3.4, "bond_A": 2.132, "bader_charge_e": -1.35}}, "mean_stress_in_the_plane_GPa": -3.8}, "r²SCAN": {"a_b_c_A": [5.214, 5.052, 5.072], "angles_deg": [88.9, 90.0, 90.0]}, "PBEsol": {"a_b_c_A": [5.19, 5.037, 5.051], "angles_deg": [88.9, 90.0, 90.0]}, "LDA": {"a_b_c_A": [5.146, 5.0, 5.01], "angles_deg": [88.9, 90.0, 90.0]}, "gap_eV": {"r²SCAN+rVV10": 4.59, "r²SCAN": 4.58, "PBEsol": 4.03, "LDA": 4.06, "HSE06": 5.72}, "last_filled_and_first_empty_levels'_shifts_from_the_polar_phase_eV": {"HSE06": [0.0, 0.0]}}}, "r²SCAN+rVV10_structure_of_the_polar_phase": {"cell_A": [[10.396, 0.0, 0.0], [-0.002, 10.084, 0.091], [-0.002, 0.105, 10.116]], "fractional_positions": {"Hf": "0.0154 0.0090 0.0006; 0.0154 0.0096 0.5003; 0.9833 0.2405 0.7489; 0.0156 0.5092 0.5010; 0.9840 0.7411 0.2500; 0.2663 0.2419 0.4996; 0.2661 0.7411 0.4993; 0.4838 0.2416 0.2500; 0.4841 0.2415 0.7498; 0.5158 0.5089 0.0007; 0.5156 0.5088 0.5006; 0.4839 0.7404 0.2495; 0.7343 0.0096 0.7507; 0.7660 0.2406 0.9991; 0.7660 0.2412 0.4998; 0.7662 0.7417 0.0002", "Zr": "0.9842 0.2414 0.2497; 0.0139 0.5085 0.0001; 0.9837 0.7423 0.7496; 0.2349 0.0078 0.2508; 0.2345 0.0091 0.7497; 0.2660 0.2416 0.9991; 0.2352 0.5086 0.2509; 0.2349 0.5080 0.7499; 0.2653 0.7410 0.9992; 0.5153 0.0086 0.0005; 0.5147 0.0092 0.5001; 0.4848 0.7411 0.7492; 0.7351 0.0085 0.2502; 0.7347 0.5081 0.2507; 0.7349 0.5075 0.7508; 0.7662 0.7419 0.4993", "O": "0.1318 0.1446 0.1252; 0.1181 0.1461 0.3765; 0.1311 0.1474 0.6249; 0.1165 0.1460 0.8751; 0.0654 0.4122 0.1830; 0.1828 0.4121 0.4342; 0.0643 0.4118 0.6828; 0.1837 0.4124 0.9334; 0.1314 0.6462 0.1266; 0.1179 0.6469 0.3763; 0.1323 0.6459 0.6248; 0.1175 0.6456 0.8756; 0.0652 0.9114 0.1821; 0.1837 0.9122 0.4345; 0.0646 0.9135 0.6818; 0.1834 0.9128 0.9328; 0.3834 0.1064 0.1265; 0.3671 0.1078 0.3759; 0.3825 0.1075 0.6256; 0.3679 0.1066 0.8752; 0.3151 0.3389 0.1819; 0.4335 0.3412 0.4304; 0.3148 0.3385 0.6808; 0.4350 0.3408 0.9298; 0.3835 0.6055 0.1257; 0.3678 0.6066 0.3761; 0.3826 0.6058 0.6245; 0.3680 0.6051 0.8760; 0.3157 0.8386 0.1821; 0.4343 0.8397 0.4303; 0.3144 0.8393 0.6799; 0.4341 0.8400 0.9309; 0.6320 0.1472 0.1257; 0.6180 0.1479 0.3758; 0.6322 0.1469 0.6262; 0.6187 0.1468 0.8752; 0.5647 0.4121 0.1824; 0.6831 0.4119 0.4340; 0.5645 0.4119 0.6822; 0.6835 0.4115 0.9341; 0.6316 0.6465 0.1256; 0.6170 0.6459 0.3757; 0.6320 0.6449 0.6255; 0.6179 0.6458 0.8769; 0.5656 0.9116 0.1836; 0.6840 0.9132 0.4337; 0.5656 0.9135 0.6838; 0.6846 0.9120 0.9324; 0.8825 0.1056 0.1246; 0.8675 0.1064 0.3766; 0.8821 0.1051 0.6255; 0.8673 0.1051 0.8754; 0.8148 0.3395 0.1791; 0.9330 0.3410 0.4319; 0.8144 0.3378 0.6812; 0.9337 0.3391 0.9293; 0.8825 0.6070 0.1262; 0.8686 0.6060 0.3762; 0.8831 0.6054 0.6259; 0.8661 0.6071 0.8766; 0.8148 0.8385 0.1818; 0.9350 0.8412 0.4301; 0.8143 0.8403 0.6821; 0.9344 0.8400 0.9331"}}, "run_times": ["one phase's search with PET-MAD, and its r²SCAN+rVV10 relaxations in our DFT code, 5 runs (96 atoms): 59 to 85 s each on 4 vCPUs (AMD EPYC).", "tighter r²SCAN+rVV10 relaxations of the phases in our DFT code, 6 runs (96 atoms): 54 to 124 s each on 8 vCPUs (AMD EPYC 9755, Intel Xeon).", "one phase's r²SCAN+rVV10 relaxations in our DFT code as a clamped film, with starts and steps from PET-MAD, 6 runs (96 atoms): 59 to 191 s each on 8 vCPUs (AMD EPYC 9755, Intel Xeon).", "r²SCAN+rVV10 single points in our DFT code, with a search for lower electronic states and Bader charges (96 atoms): 1,919 s on 8 vCPUs (AMD EPYC 9755).", "the phases, bands and saddle relaxed again in r²SCAN, in our DFT code, with steps from PET-MAD (96 atoms): 1,699 s on 8 vCPUs (AMD EPYC 9755).", "tighter r²SCAN relaxations of the phases in our DFT code (96 atoms): 363 s on 8 vCPUs (AMD EPYC 9755).", "r²SCAN single points in our DFT code, with a search for lower electronic states (96 atoms): 945 s on 8 vCPUs (AMD EPYC 9755).", "the phases, bands and saddle relaxed again in PBEsol, in our DFT code, with steps from PET-MAD (96 atoms): 1,232 s on 8 vCPUs (Intel Xeon 6975P-C).", "tighter PBEsol relaxations of the phases in our DFT code (96 atoms): 179 s on 8 vCPUs (AMD EPYC 9755).", "PBEsol single points in our DFT code, with a search for lower electronic states (96 atoms): 277 s on 8 vCPUs (AMD EPYC 9755).", "the phases, bands and saddle relaxed again in LDA, in our DFT code, with steps from PET-MAD (96 atoms): 1,290 s on 8 vCPUs (AMD EPYC 9755).", "tighter LDA relaxations of the phases in our DFT code (96 atoms): 148 s on 8 vCPUs (AMD EPYC 9755).", "LDA single points in our DFT code, with a search for lower electronic states (96 atoms): 186 s on 8 vCPUs (AMD EPYC 9755).", "HSE06 single points in our DFT code, with a search for lower electronic states (96 atoms): 70 s on one H100."]}